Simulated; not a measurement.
{"formula": "Na2C3O2", "space_group": "C2/c", "property": "spin–orbit splittings at the band edges", "method": {"name": "r²SCAN with spin–orbit coupling", "program": "dft", "known_error": "In our tests on 11 semiconductors with no atom heavier than tellurium, r²SCAN's split-off energies were typically 5% under the measured ones (in Carrier and Wei, arXiv:cond-mat/0403409), while its gaps are usually too narrow, and its spin splittings have had only one test against measurement (Sakano et al., arXiv:1205.3005)."}, "notes": ["The bands, and so the gap, were made self-consistent with spin–orbit coupling, with no atom moved.", "The crystal has an inversion, which with time reversal keeps every level twofold, so no band's spins are split.", "Coordinates of k are in the reciprocal axes of the conventional cell.", "The remaining notes are on the crystal's structure and ground state.", "The gap in r²SCAN is typically 20 to 30% too narrow, by our tests."], "structure": {"cell": {"a": 9.314, "b": 7.281, "c": 6.322, "beta": 119.44}, "sites": [["Na", "8f", 0.1858, 0.1211, 0.2333], ["C", "4e", 0, 0.495, 0.25], ["C", "4e", 0, 0.6949, 0.25], ["C", "4e", 0, 0.8647, 0.25], ["O", "8f", 0.1376, 0.4147, 0.3331]], "relaxed_in": "r²SCAN", "starting_structure": "a measured one from the Crystallography Open Database"}, "values": {"r²SCAN_gap_without_the_coupling_eV": 4.0, "r²SCAN_gap_with_the_coupling_eV": 4.0, "valence_top_at": "near k = (0.63, 0.04, −0.21)", "conduction_bottom_at": "near k = (1, 0.01, 0)", "valence_spin_splitting_meV": 0, "valence_spin_splitting_coefficient_α_eV_Å": 0, "conduction_spin_splitting_meV": 0, "conduction_spin_splitting_coefficient_α_eV_Å": 0}, "ground_state": {"method": "r²SCAN", "program": "dft", "energy_above_hull_meV_per_atom": 327, "magnetic_order": "none"}, "notes_on_the_results": {"notes": ["Without the coupling, neither edge is a threefold level that lies clear of the other bands, so no split-off energy is given."]}, "run_times": {"this_property": ["r²SCAN+SOC single point with band energies (14 atoms, 48 k-points, with a search for the band edges over many further k-points): 11 s on 16 vCPUs (AMD EPYC)."]}}